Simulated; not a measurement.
{"formula": "CrN", "space_group": "Fm-3m", "property": "the optical frequencies, with the atoms that move in each", "method": {"name": "lattice dynamics at Γ, starting from the crystal as relaxed in HSEsol", "program": "our DFT code", "run_in": "HSEsol", "as_run": ["Our DFT code calculated the vibrations at Γ by perturbation theory in HSEsol, for the relaxed crystal, in its magnetic order and averaged over that order's domains. The force constants come from a coarser k-mesh than usual, on which soft polar vibrations come out too soft."], "in_general": "The harmonic frequencies at the zone centre of the primitive cell are calculated in the ground state's own method and magnetic order, for a metal or an insulator. They leave out the longitudinal shift, anharmonicity and the rest of the zone, so they can't show that a crystal is stable. Against 15 or more crystals' measurements, r²SCAN's and HSE06's highest frequency was typically 2 or 3% off, more if soft. Our DFT code gives the force constants, or VASP the forces on displaced atoms, from which our own scripts take them. The scripts impose the crystal's symmetry and the acoustic sum rule, and find the modes."}, "notes": ["Our DFT code calculated the vibrations at Γ by perturbation theory in HSEsol, for the relaxed crystal, in its magnetic order and averaged over that order's domains. The force constants come from a coarser k-mesh than usual, on which soft polar vibrations come out too soft."], "structure": {"cell": {"a": 4.106}, "sites": [["Cr", "4a", 0, 0, 0], ["N", "4b", 0.5, 0.5, 0.5]], "relaxed_in": "HSEsol", "starting_structure": "a measured one from the Crystallography Open Database"}, "values": {"lowest_optical_vibration_at_Γ_in_cm⁻¹": 433, "highest_vibration_at_Γ_without_the_longitudinal_shift_in_cm⁻¹": 433}, "notes_on_the_results": {"notes": ["Optical vibrations at Γ in cm⁻¹: 433 (×3). Its kinetic energy is 79% N and 21% Cr. In a polar crystal these are the transverse frequencies.", "Each element's frequency in cm⁻¹, if one of its atoms moved in every primitive cell, all in step, with the other atoms held, as a root mean square over sites and directions: Cr 199 and N 384. That leaves out the forces between an atom and its own copies, the nearest 2.9 Å away, so an atom that moved alone could be far faster. The root mean square of all the frequencies at Γ, with the three acoustic ones as zero, is 306 cm⁻¹."]}, "run_times": {"this_calculation": ["Our DFT code, HSEsol DFPT Γ-point phonons with their ground state (8 atoms, 64 k-points, spin-polarised): 20 min on 16 vCPUs (Intel Xeon)."]}}